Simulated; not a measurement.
{"formula": "CsK2TaPo4", "space_group": "I-42m", "property": "spin–orbit splittings at the band edges", "method": {"name": "r²SCAN with spin–orbit coupling", "program": "dft", "known_error": "In our tests on 11 semiconductors with no atom heavier than tellurium, r²SCAN's split-off energies were typically 5% under the measured ones (in Carrier and Wei, arXiv:cond-mat/0403409), while its gaps are usually too narrow, and its spin splittings have had only one test against measurement (Sakano et al., arXiv:1205.3005)."}, "notes": ["The bands, and so the gap, were made self-consistent with spin–orbit coupling, with no atom moved.", "Coordinates of k are in the reciprocal axes of the conventional cell.", "The remaining notes are on the crystal's structure and ground state.", "One compound that might be among its lowest competing phases, Ta₂₁Po₁₃ (structure by analogy, space group P6mm, with 136 atoms in its primitive cell), went uncalculated, so the energy above the hull may be too low.", "Nearly all the compounds of Po from which the hull is built are copies of like elements' compounds, so a missing competing phase is likelier than usual.", "The ground state's two gaps alone don't show whether spin–orbit coupling has inverted the bands.", "Without spin–orbit coupling, the gap in r²SCAN+rVV10 of a compound of Pb, Bi or Po can be far wider than the real one, as it is in PbTe and Bi₂Te₃.", "With spin–orbit coupling a gap in r²SCAN+rVV10 is usually too narrow, unless the bands are inverted, so it needn't be nearer the real one than the gap without."], "caution": "Some of these results are doubtful; see the notes after them.", "values": {"r²SCAN_gap_without_the_coupling_eV": 1.21, "r²SCAN_gap_with_the_coupling_eV": 0.82, "valence_top_at": "near k = (0.03, 0.03, 1)", "conduction_bottom_at": "near k = (0.03, 0.03, 1)", "valence_spin_splitting_meV": 19, "valence_spin_splitting_coefficient_α_eV_Å": 0.35, "conduction_spin_splitting_meV": 5, "conduction_spin_splitting_coefficient_α_eV_Å": 0.15}, "structure": {"cell": {"a": 8.61, "c": 9.277}, "sites": [["Cs", "2a", 0, 0, 0], ["K", "4c", 0, 0.5, 0], ["Ta", "2b", 0, 0, 0.5], ["Po", "8i", 0.1818, 0.1818, 0.3312]], "relaxed_in": "r²SCAN+rVV10", "starting_structure": "a guess, made by putting other elements into another crystal's structure, with its cell estimated from like compounds, by learned potentials and a fit to DFT's volumes"}, "ground_state": {"method": "r²SCAN+rVV10", "program": "dft", "energy_above_hull_meV_per_atom": 22, "magnetic_order": "none"}, "notes_on_the_results": {"notes": ["In so narrow a gap the coupling may have inverted the bands, which this calculation doesn't check.", "Without the coupling, the valence edge at the zone-boundary point k = (0, 0, 1) has three levels within 187 meV. With it, the second pair of levels there lies 88 meV lower than the first, and the third 1.17 eV lower. The closest fit to one threefold level has a split-off energy of 1.12 eV. That doesn't count as a value, since without the coupling another level lies 1.01 eV lower, and the coupling here may be strong enough to mingle the two.", "Without the coupling, the conduction edge isn't a threefold level that lies clear of the other bands, so it gets no split-off energy.", "Spins at the valence edge: the band's two branches lie 19 meV apart. The edge lies 0.027 Å⁻¹ from the zone-boundary point k = (0, 0, 1), where time reversal makes them meet, and 5.0 meV higher than the band there. Near that point they part by 2αk, with a linear coefficient α of 0.35 eV Å across [0 0 1] and next to nothing along it. The spins turn the opposite way to k as k goes round the point, in Dresselhaus's pattern. Their component along any one axis makes up at most 50% of their squared length, with each direction of k weighted by its splitting squared. Rashba's pattern makes up 0% of the spins' squared length, with the same weights.", "Spins at the conduction edge: the band's two branches lie 5.2 meV apart. The edge lies 0.017 Å⁻¹ from the zone-boundary point k = (0, 0, 1), where time reversal makes them meet, and 1.4 meV lower than the band there. Near that point they part by 2αk, with a linear coefficient α of 0.15 eV Å across [0 0 1] and next to nothing along it. The spins turn the opposite way to k as k goes round the point, in Dresselhaus's pattern. Their component along any one axis makes up at most 50% of their squared length, with each direction of k weighted by its splitting squared. Rashba's pattern makes up 0% of the spins' squared length, with the same weights."]}, "run_times": {"this_property": ["r²SCAN single point, 2 runs (8 atoms): 15 s (3×3×3 k-mesh) and 33 s (5×5×5 k-mesh) on 4 vCPUs (Intel Xeon).", "r²SCAN single point with band energies, 2 runs (8 atoms, 3×3×3 k-mesh): 20 s (bands at 3 k-points) and 59 s (bands at 38 k-points) on 4 vCPUs (Intel Xeon).", "r²SCAN+SOC single point with band energies (8 atoms, 3×3×3 k-mesh, with a search for the band edges over many further k-points): 4.1 min on 16 vCPUs (Intel Xeon).", "Together these used 74 vCPU-minutes."]}}